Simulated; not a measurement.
{"formula": "KUS3", "space_group": "Pm-3m", "property": "band gap", "method": {"name": "HSE06, without phonons or spin–orbit coupling", "program": "dft", "known_error": "We have no test on such magnets, and in our tests on four magnetic dioxides of actinides HSE06 missed the measured gap by 0.3 eV on average."}, "notes": ["Whether the gap is direct is judged in the zone of the magnetic cell, which is twice as large as the crystal's primitive cell and folds its bands.", "HSE06 with spin–orbit coupling isn't set up here for magnets.", "Spin–orbit coupling, which is left out, splits a partly filled f shell, and may change this gap markedly.", "The remaining notes are on the crystal's structure and ground state.", "A partly filled 5f shell has several states in r²SCAN, and a calculation can end in one that is up to 0.1 eV per atom above the lowest, with another gap and another ranking of the magnetic orders.", "The ground state's moments on uranium are the spins alone, without the orbital moments that spin–orbit coupling brings. The real moments on uranium, and their order, may be quite different, or they may vanish.", "r²SCAN puts the filled 5f levels of uranium too high and the empty ones too low, so the real gap may be much wider than r²SCAN's.", "r²SCAN+rVV10 can choose the wrong magnetic order, or give one to a crystal that really has none."], "values": {"band_gap_eV": 1.6, "gap_type": "direct", "least_direct_gap_eV": 1.6, "band_gap_with_spin_orbit_eV": null}, "structure": {"cell": {"a": 5.17}, "sites": [["K", "1a", 0, 0, 0], ["U", "1b", 0.5, 0.5, 0.5], ["S", "3c", 0, 0.5, 0.5]], "relaxed_in": "r²SCAN+rVV10", "starting_structure": "a calculated one, made by putting other elements into a structure from the Materials Project or the Crystallography Open Database and relaxing it with the learned potential PET-OMat"}, "ground_state": {"method": "r²SCAN+rVV10", "program": "dft", "energy_above_hull_meV_per_atom": 13, "band_gap_eV": 1.02, "magnetic_order": "antiferromagnetic"}, "run_times": {"this_property": ["HSE06 single point with band energies, 2 runs (10 atoms, 3×3×3 k-mesh, bands at 3 k-points, spin-polarised): 69 s to 3.5 min each on 16 vCPUs (AMD EPYC).", "PBEsol+U single point, 3 runs (10 atoms, 2×2×2 k-mesh, spin-polarised): 5 to 8 s each on 4 vCPUs, summing to 19 s.", "PBEsol+U search for the lowest filling of the orbitals (10 atoms, 2×2×2 k-mesh, spin-polarised, light settings): 53 s on 4 vCPUs (AMD EPYC).", "Together these used 80 vCPU-minutes."]}}